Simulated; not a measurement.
{"formula": "BaVN2", "space_group": "Cmce", "property": "lattice thermal conductivity", "of": {"temperature_K": 600}, "method": {"name": "the phonons' Boltzmann equation with three-phonon, four-phonon and isotope scattering, and wave-like tunnelling between branches, on forces from r²SCAN", "program": "The DFT code, phono3py 4.13 and FourPhonon 1.3, with our own scripts for the force constants", "known_error": "In our test of r²SCAN near 300 K on 7 crystals with such strongly damped phonons, it was typically a factor of 1.4 from the measured value, and mostly too low."}, "notes": ["The crystal is taken as perfectly ordered, and any mixing of its elements on one kind of site, as in a solid solution, would usually lower the conductivity, and greatly if their masses differ widely.", "The conductivity is a mean over directions, for the perfect lattice as it is at 0 K, whether or not that survives to this temperature.", "The force constants were fitted to the forces in 86 randomly displaced supercells, with Born charges found by perturbation theory with r²SCAN.", "The strongest bonds set the cubic forces' share, which says little of a loosely held atom.", "The carriers' medians are weighted by the heat that each mode carries, and that of the free path needn't be the product of the other two. These medians follow whichever modes still carry the heat, so more scattering can raise them.", "The carriers' speed along a direction is only its part that way, and the figures that name no direction are of the mean.", "Branches are counted from the lowest at each wavevector.", "The phonons' mesh has 378 wavevectors, and a listed mode's share of the heat is that of all its equivalent wavevectors together. The modes nearest Γ also stand for the longer waves that the mesh misses, so their shares, and those of the lowest frequencies, depend on the mesh. The four-phonon rates are sampled at random, so the lifetime and share of a mode that is scattered mostly that way can be far off.", "Tunnelling between branches is in the conductivity, and is left out of the shares of the heat and of the medians.", "Wavevectors q are in the reciprocal axes of the conventional cell."], "caution": "Some of these results are doubtful; see the notes after them.", "structure": {"cell": {"a": 5.785, "b": 11.855, "c": 7.709}, "sites": [["Ba", "8f", 0, 0.1692, 0.0701], ["V", "8f", 0, 0.0549, 0.642], ["N", "8e", 0.25, 0.3838, 0.25], ["N", "8f", 0, 0.1032, 0.412]], "relaxed_in": "r²SCAN", "starting_structure": "a calculated one from the Materials Project"}, "values": {"conductivity_W_per_m_K": 1.9, "conductivity_by_axis_W_per_m_K": {"a": 2.2, "b": 0.97, "c": 2.4}, "isotopically_pure_conductivity_W_per_m_K": 1.9, "conductivity_in_100_nm_grains_W_per_m_K": 1.7, "conductivity_by_axis_within_one_100_nm_grain_W_per_m_K": {"a": 2.1, "b": 0.83, "c": 2.2}, "frequency_below_which_heat_is_carried_in_100_nm_grains_cm-1": {"50%": 85, "90%": 382}, "percent_of_heat_by_the_lowest_three_branches_in_100_nm_grains": 43, "lattice_thermal_diffusivity_mm2_per_s": 0.81, "isochoric_heat_capacity_MJ_per_m3_K": 2.32, "heat_carriers": {"median_free_path_nm": 3.3, "median_speed_km_per_s": 2.5, "median_lifetime_ps": 2.2, "percent_of_heat_capacity_that_carries_half_the_heat": 3.8}, "heat_carriers_along_the_best_direction": {"median_speed_km_per_s": 2.1, "median_lifetime_ps": 2.1, "percent_of_heat_capacity_that_carries_half_the_heat": 2.5}, "heat_carriers_along_the_worst_direction": {"median_speed_km_per_s": 1.9, "median_lifetime_ps": 4.7, "percent_of_heat_capacity_that_carries_half_the_heat": 0.21}, "frequency_below_which_heat_is_carried_cm-1": {"50%": 73, "90%": 369}, "percent_of_heat_by_frequency_cm-1": {"0 to 100": 58, "100 to 200": 8, "200 to 300": 15, "300 to 400": 10, "400 to 500": 1, "500 to 600": 1, "600 to 700": 0, "700 to 800": 5, "over 800": 1}, "percent_of_heat_by_branch": {"1": 13, "2": 19, "3": 15, "4": 5, "5": 2, "6": 1, "7 to 48": 45}, "modes_that_carry_the_most_heat": [{"branch": 3, "at": "q = (0, 0, 1/7)", "equivalent_wavevectors": 2, "frequency_cm-1": 35, "speed_km_per_s": 5.5, "lifetime_ps": 11, "percent_of_heat": 2.5}, {"branch": 3, "at": "q = (0, 1/3, 1/7)", "equivalent_wavevectors": 4, "frequency_cm-1": 55, "speed_km_per_s": 4.3, "lifetime_ps": 5.5, "percent_of_heat": 2.1}, {"branch": 3, "at": "q = (1/9, 0, 0)", "equivalent_wavevectors": 2, "frequency_cm-1": 35, "speed_km_per_s": 5.0, "lifetime_ps": 9.0, "percent_of_heat": 1.9}, {"branch": 2, "at": "q = (0, 1/3, 1/7)", "equivalent_wavevectors": 4, "frequency_cm-1": 31, "speed_km_per_s": 2.8, "lifetime_ps": 12, "percent_of_heat": 1.8}, {"branch": 3, "at": "q = (0, 1/3, 0)", "equivalent_wavevectors": 2, "frequency_cm-1": 46, "speed_km_per_s": 4.7, "lifetime_ps": 6.2, "percent_of_heat": 1.8}, {"branch": 2, "at": "q = (0, 0, 1/7)", "equivalent_wavevectors": 2, "frequency_cm-1": 15, "speed_km_per_s": 2.5, "lifetime_ps": 34, "percent_of_heat": 1.7}, {"branch": 2, "at": "q = (0, 1/3, 0)", "equivalent_wavevectors": 2, "frequency_cm-1": 23, "speed_km_per_s": 2.2, "lifetime_ps": 25, "percent_of_heat": 1.6}, {"branch": 2, "at": "q = (1/9, 1/3, 1/7)", "equivalent_wavevectors": 8, "frequency_cm-1": 35, "speed_km_per_s": 2.8, "lifetime_ps": 5.6, "percent_of_heat": 1.5}], "heat_capacity_weighted_anharmonic_linewidth_percent_of_frequency": 4.3, "cubic_forces_at_classical_thermal_displacements_percent_of_harmonic": 21, "four_phonon_percent_of_heat_carrying_phonons_scattering": 16, "tunnelling_percent_of_conductivity": 18}, "ground_state": {"method": "r²SCAN", "program": "dft", "energy_above_hull_meV_per_atom": 25, "magnetic_order": "none"}, "notes_on_the_results": {"notes": ["The conductivity would be 18% higher without four-phonon scattering, and 1% lower in the relaxation-time approximation.", "Our own correction for the longest sound waves, which phono3py's mesh samples poorly, gives 8% of the conductivity.", "The grains' walls are taken to scatter every phonon. The conductivity in grains includes 0.34 W/(m K) of tunnelling, which was calculated again with the walls' scattering added to the modes' widths. The values by axis within one grain include tunnelling.", "Tunnelling isn't calculated again for the mean values without four-phonon scattering and with one isotope of each element, but is held at 0.34 W/(m K).", "By the fitted force constants, the lowest optical mode at Γ is 64 cm⁻¹, moving the atoms mostly along a, with 81% of its kinetic energy on Ba and 11% on N; and the lowest mode of the waves that double the cell, at q = (0, 0, 1/2), is 41 cm⁻¹, moving the atoms mostly along a, with 66% of its kinetic energy on Ba, 18% on V and 16% on N. A mode can be low because its atoms are heavy, so these shares needn't show which atom is held most loosely.", "At 600 K its phonons are strongly damped. Heat then also shifts their frequencies, which is left out, and can change the value by a third or more.", "A separate calculation of its harmonic spectrum, by frozen waves, found no imaginary mode at its own wavevectors.", "The remaining notes are on the crystal's structure and ground state.", "In r²SCAN, a gap as narrow as this crystal's is often half the real one, or less."]}, "run_times": {"this_property": ["Drawing of randomly displaced supercells: 2 s on 4 vCPUs (AMD EPYC).", "r²SCAN single point, 90 runs: from 18 s (48 atoms, 24 k-points) to 98 s (80 atoms, 48 k-points) on 16 vCPUs, summing to 62 min.", "r²SCAN DFPT permittivity and Born charges with their ground state (16 atoms, 160 k-points, further k-points of its own for the field's response): 76 s on 16 vCPUs (AMD EPYC).", "phono3py and FourPhonon, phonon Boltzmann transport with three-phonon scattering and randomly sampled four-phonon processes, after a fit of force constants to given forces (16 atoms, 378 three-phonon q-points): 2.5 min on 16 vCPUs (AMD EPYC).", "Together these used 18 vCPU-hours."]}}